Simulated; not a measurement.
{"formula": "Pd5AuBi2", "space_group": "Pmma", "property": "orbital make-up of the electronic states", "method": {"name": "r²SCAN, with Löwdin's projections of the states", "program": "our DFT code", "known_error": "In our tests on 61 crystals, our DFT code and VASP agreed within 0.05 eV on a centre and 1 point on a share nine times in ten, but another choice of orbitals often changes a share by 10 to 60% of itself, and typically moves a centre by 0.1 eV, or by 0.3 for an early metal's d and 0.7 for a metal's p."}, "notes": ["Our DFT code projects the states on free atoms' orbitals, made orthogonal by Löwdin's method, and our own script averages over energy, so counts and shares are approximate.", "A shell's centre is the mean energy of the middle 80% of its filled states, over all its element's atoms, and its marks are the means around their 10% and 90% points. Its count includes its share of the bonds, so a formally empty shell has one too.", "Energies are from the Fermi level, and states are counted down to −12 eV, or −17 for Bi 6s and Bi 6p. A shell may have gaps between its marks, so its centre is a mean and needn't be a level. Weight in a distant band can pull a mark far out, and the centre too.", "Densities of states are of both spins, and are converged to about 5%, except beside narrow peaks and in dips. Those at the Fermi level are averaged over about 0.1 eV, so beside a steep edge they take in its tail.", "The rest of the states lies in shells that aren't named, such as most elements' outer s, or in no orbital, as between the atoms. Most metals' empty p shells aren't projected on, so their neighbours' counts and shares take in part of that weight.", "These states are calculated without spin–orbit coupling, which would split Au 5d and Bi 6p."], "values": {"filled_shells": {"Pd 4d": {"electrons_per_atom": 9.4, "centre_eV": -2.59, "lower_mark_eV": -4.6, "upper_mark_eV": -1.0}, "Au 5d": {"electrons_per_atom": 9.7, "centre_eV": -4.37, "lower_mark_eV": -5.5, "upper_mark_eV": -2.1}, "Bi 6s": {"electrons_per_atom": 1.8, "centre_eV": -11.05, "lower_mark_eV": -12.2, "upper_mark_eV": -2.2}, "Bi 6p": {"electrons_per_atom": 3.1, "centre_eV": -4.09, "lower_mark_eV": -6.1, "upper_mark_eV": -0.8}}, "states_at_the_fermi_level_per_eV_per_atom": 0.37, "mean_states_per_eV_per_atom_in_ranges_from_the_fermi_level": {"−1.5 to 0 eV": 1.0, "−0.3 to 0 eV": 0.41, "0 to 0.3 eV": 0.35, "0 to 1.5 eV": 0.33}, "shares_at_the_fermi_level_percent": {"Pd 4d": 50, "Bi 6p": 29, "Bi 6s": 3, "Au 5d": 2, "the rest": 16}, "states_at_the_fermi_level_per_eV_per_atom_of_its_element": {"Pd 4d": 0.3, "Au 5d": 0.072, "Bi 6s": 0.048, "Bi 6p": 0.43}}, "structure": {"cell": {"a": 9.386, "b": 6.378, "c": 4.767}, "sites": [["Pd", "2a", 0, 0, 0], ["Pd", "4h", 0, 0.246, 0.5], ["Pd", "4k", 0.25, 0.2462, 0.0934], ["Au", "2f", 0.25, 0.5, 0.5764], ["Bi", "2b", 0, 0.5, 0], ["Bi", "2e", 0.25, 0, 0.5924]], "relaxed_in": "r²SCAN", "starting_structure": "a calculated one, made by putting other elements into a structure from the Materials Project or the Crystallography Open Database and relaxing it with the learned potential PET-OMat"}, "ground_state": {"method": "r²SCAN", "program": "our DFT code", "energy_above_hull_meV_per_atom": 24, "magnetic_order": "none"}, "notes_on_the_results": {"notes": ["Within 1.5 eV of the Fermi level the density of states, per eV and atom and averaged over about 0.1 eV, is highest (2.26) at the lower end of that range. Within 1.5 eV of the Fermi level it is lowest (0.29) at +1.30 eV."]}, "run_times": {"this_property": ["Our DFT code, r²SCAN single point with density of states (16 atoms, 192 k-points, 1,078-point k-mesh for the density of states): 43 s on 16 vCPUs (AMD EPYC)."]}}